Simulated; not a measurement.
{"formula": "Ca11Cu4In9", "space_group": "Cmmm", "property": "Bader charges", "method": {"name": "r²SCAN, with Bader's analysis of the density", "program": "our DFT code", "known_error": "In our tests on over 100 crystals, our DFT code's and VASP's mean charges of an element differed by 0.01 e in the median, and by about 0.3 e at most, in perchlorates, where our DFT code's match a calculation with all the electrons."}, "notes": ["Sites are numbered by element in the order of the structure's list, and are given only where an element's atoms differ by 0.05 e or more.", "A Bader charge is not an oxidation state: in a salt it's usually smaller, and in an alloy it also counts how the atoms share the space.", "Our own script averages the atoms' charges, and gives any maximum of the density on a bond between two like atoms of a non-metal or metalloid to those atoms.", "Electrons between the atoms, as in an electride, count as an atom's unless the density has a maximum there."], "values": {"mean_charges_e": {"Ca": 1.3, "Cu": -1.0, "In": -1.15}, "charges_of_unlike_sites_e": {"In1": -1.03, "In2": -1.16, "In3": -1.17}, "mean_basin_volumes_Å3": {"Ca": 15.3, "Cu": 25.0, "In": 38.2}}, "structure": {"cell": {"a": 14.882, "b": 22.35, "c": 3.677}, "sites": [["Ca", "2a", 0, 0, 0], ["Ca", "4g", 0.3115, 0, 0], ["Ca", "4i", 0, 0.1623, 0], ["Ca", "4i", 0, 0.3759, 0], ["Ca", "8p", 0.2366, 0.174, 0], ["Cu", "8q", 0.1562, 0.3964, 0.5], ["In", "2c", 0.5, 0, 0.5], ["In", "8q", 0.1017, 0.271, 0.5], ["In", "8q", 0.154, 0.0692, 0.5]], "relaxed_in": "r²SCAN", "starting_structure": "a calculated one from the Alexandria database"}, "ground_state": {"method": "r²SCAN", "program": "our DFT code", "energy_above_hull_meV_per_atom": 39, "magnetic_order": "none"}, "run_times": {"this_property": ["Our DFT code, r²SCAN single point with Bader charges (24 atoms, 168 k-points): 20 s on 16 vCPUs (AMD EPYC)."]}}